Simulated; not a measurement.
{"series": "Binding of H₂NSO₃⁻, to give M(III) with 1 × sulfamate, at a net charge of +2", "what_changes": "the element M", "about": "These values are gathered from the members' own records, and the series may have further members that aren't given here. A pair of members is compared in the methods that have both. The methods disagree on it if two put it in opposite orders, each by more than any stated margin, and it's otherwise too close to tell if one is within that margin. Signs are counted likewise. A percentage is null where the mean size is within the margin. Agreement between methods doesn't show that they're right.", "quantities": [{"quantity": "log₁₀ K of binding, with 12 outer waters", "methods_and_checks": ["Single points in def2-TZVPD and SMD water, with any CCSD(T) in a local approximation (DLPNO) and near its basis limit, on B3LYP-D4's structures and vibrations of the lowest forms that a learned potential proposed, at 25 °C. Any CCSD(T) has ωB97M-V's outer waters. All methods share their arrangements, which scatter by about 6 kJ/mol a solute, so small differences between members may be chance. Against 553 binding constants that were measured, or follow from measured constants, ωB97M-V's values with 12 outer waters were 2.5 powers of ten off on average (50% of their mean size), with a mean error of +1.8. The other methods' average misses were: PBE0-D3(BJ) 3.3, r²SCAN-D4 2.9, CCSD(T) 2.5 (on 131). Between like-charged cases that differ only in the ion or the ligand, the 2741 changes were off by 67% of their measured mean size, and 92% of the 1754 of a power of ten or more had the right sign. Within one oxidation state, the 2708 changes were off by 67% of their measured mean size, and 92% of the 1736 of a power of ten or more had the right sign. The check of ωB97M-V, whose marks were 2 powers of ten, 50% and 85%, was missed."], "members": [{"member": "Al", "note": "[Al(H₂O)₆]³⁺ + H₂NSO₃⁻ ⇌ [Al(H₂NSO₃)(H₂O)₅]²⁺ + H₂O.", "ωB97M-V": -1.7, "PBE0-D3(BJ)": -0.4, "r²SCAN-D4": -1.6, "CCSD(T)": -1.6}, {"member": "Fe", "note": "[Fe(H₂O)₆]³⁺ + H₂NSO₃⁻ ⇌ [Fe(H₂NSO₃)(H₂O)₅]²⁺ + H₂O.", "ωB97M-V": -0.9, "PBE0-D3(BJ)": 0.1, "r²SCAN-D4": -0.1}, {"member": "Ga", "note": "[Ga(H₂O)₆]³⁺ + H₂NSO₃⁻ ⇌ [Ga(H₂NSO₃)(H₂O)₅]²⁺ + H₂O.", "ωB97M-V": -1.4, "PBE0-D3(BJ)": -0.1, "r²SCAN-D4": -0.6, "CCSD(T)": -0.9}, {"member": "Ru", "note": "[Ru(H₂O)₆]³⁺ + H₂NSO₃⁻ ⇌ [Ru(H₂NSO₃)(H₂O)₅]²⁺ + H₂O.", "ωB97M-V": 4.8, "PBE0-D3(BJ)": 7.3, "r²SCAN-D4": 6.7}, {"member": "In", "note": "[In(H₂O)₆]³⁺ + H₂NSO₃⁻ ⇌ [In(H₂NSO₃)(H₂O)₅]²⁺ + H₂O.", "ωB97M-V": -0.8, "PBE0-D3(BJ)": 0.5, "r²SCAN-D4": -0.5, "CCSD(T)": 0.2}, {"member": "Ce", "note": "[Ce(H₂O)₈]³⁺ + H₂NSO₃⁻ ⇌ [Ce(H₂NSO₃)(H₂O)₈]²⁺.", "ωB97M-V": 4.0, "PBE0-D3(BJ)": 1.8, "r²SCAN-D4": 3.1}], "agreement": {"margin": 0.5, "all methods": {"on_each_member's_sign": {"agree": 2, "disagree": 0, "too_close_to_tell": 4}, "on_each_pair's_order": {"agree": 10, "disagree": 0, "too_close_to_tell": 5}}, "PBE0-D3(BJ) against ωB97M-V": {"on_each_member's_sign": {"agree": 2, "disagree": 0, "too_close_to_tell": 4}, "on_each_pair's_order": {"agree": 11, "disagree": 0, "too_close_to_tell": 4}, "mean_difference": 0.867, "mean_absolute_difference_as_percent_of_the_mean_size": 70.6, "mean_absolute_difference_in_changes_between_members_as_percent_of_their_mean_size": 50.0}, "r²SCAN-D4 against ωB97M-V": {"on_each_member's_sign": {"agree": 4, "disagree": 0, "too_close_to_tell": 2}, "on_each_pair's_order": {"agree": 11, "disagree": 0, "too_close_to_tell": 4}, "mean_difference": 0.5, "mean_absolute_difference_as_percent_of_the_mean_size": 35.3, "mean_absolute_difference_in_changes_between_members_as_percent_of_their_mean_size": 34.0}, "CCSD(T) against ωB97M-V": {"on_each_member's_sign": {"agree": 2, "disagree": 0, "too_close_to_tell": 1}, "on_each_pair's_order": {"agree": 2, "disagree": 0, "too_close_to_tell": 1}, "mean_difference": 0.533, "mean_absolute_difference_as_percent_of_the_mean_size": 41.0, "mean_absolute_difference_in_changes_between_members_as_percent_of_their_mean_size": 100.0}}}, {"quantity": "log₁₀ K of binding, with no outer waters", "methods_and_checks": ["Single points in def2-TZVPD and SMD water, with any CCSD(T) in a local approximation (DLPNO) and near its basis limit, on B3LYP-D4's structures and vibrations of the lowest forms that a learned potential proposed, at 25 °C. Each species' form was chosen by ωB97M-V, allowing for outer waters, and so needn't be its lowest without them, or in another method. Against 553 binding constants that were measured, or follow from measured constants, ωB97M-V's values with no outer waters were 9.3 powers of ten off on average (185% of their mean size), with a mean error of +9.3. The other methods' average misses were: PBE0-D3(BJ) 10.0, r²SCAN-D4 10.1, LC-ωPBE-D3(BJ) 10.4, CCSD(T) 9.1 (on 188). Between like-charged cases that differ only in the ion or the ligand, the 2741 changes were off by 121% of their measured mean size, and 93% of the 1754 of a power of ten or more had the right sign. Within one oxidation state, the 2708 changes were off by 120% of their measured mean size, and 93% of the 1736 of a power of ten or more had the right sign. The check of ωB97M-V, whose marks were 2 powers of ten, 50% and 85%, was missed."], "members": [{"member": "Al", "note": "[Al(H₂O)₆]³⁺ + H₂NSO₃⁻ ⇌ [Al(H₂NSO₃)(H₂O)₅]²⁺ + H₂O.", "ωB97M-V": 3.8, "PBE0-D3(BJ)": 4.8, "r²SCAN-D4": 4.5, "LC-ωPBE-D3(BJ)": 4.3, "CCSD(T)": 3.9}, {"member": "Fe", "note": "[Fe(H₂O)₆]³⁺ + H₂NSO₃⁻ ⇌ [Fe(H₂NSO₃)(H₂O)₅]²⁺ + H₂O.", "ωB97M-V": 5.2, "PBE0-D3(BJ)": 6.5, "r²SCAN-D4": 7.1, "LC-ωPBE-D3(BJ)": 5.6}, {"member": "Ga", "note": "[Ga(H₂O)₆]³⁺ + H₂NSO₃⁻ ⇌ [Ga(H₂NSO₃)(H₂O)₅]²⁺ + H₂O.", "ωB97M-V": 4.1, "PBE0-D3(BJ)": 5.1, "r²SCAN-D4": 5.1, "LC-ωPBE-D3(BJ)": 4.4, "CCSD(T)": 4.6}, {"member": "Ru", "note": "[Ru(H₂O)₆]³⁺ + H₂NSO₃⁻ ⇌ [Ru(H₂NSO₃)(H₂O)₅]²⁺ + H₂O.", "ωB97M-V": 9.6, "PBE0-D3(BJ)": 11.8, "r²SCAN-D4": 12.2, "LC-ωPBE-D3(BJ)": 10.5}, {"member": "In", "note": "[In(H₂O)₆]³⁺ + H₂NSO₃⁻ ⇌ [In(H₂NSO₃)(H₂O)₅]²⁺ + H₂O.", "ωB97M-V": 3.1, "PBE0-D3(BJ)": 4.7, "r²SCAN-D4": 4.5, "LC-ωPBE-D3(BJ)": 3.6, "CCSD(T)": 4.0}, {"member": "Ce", "note": "[Ce(H₂O)₈]³⁺ + H₂NSO₃⁻ ⇌ [Ce(H₂NSO₃)(H₂O)₈]²⁺.", "ωB97M-V": 1.6, "PBE0-D3(BJ)": 1.5, "r²SCAN-D4": 2.6, "LC-ωPBE-D3(BJ)": 0.8}], "agreement": {"margin": 0.5, "all methods": {"on_each_member's_sign": {"agree": 6, "disagree": 0}, "on_each_pair's_order": {"agree": 12, "disagree": 0, "too_close_to_tell": 3}}, "PBE0-D3(BJ) against ωB97M-V": {"on_each_member's_sign": {"agree": 6, "disagree": 0}, "on_each_pair's_order": {"agree": 12, "disagree": 0, "too_close_to_tell": 3}, "mean_difference": 1.17, "mean_absolute_difference_as_percent_of_the_mean_size": 26.3, "mean_absolute_difference_in_changes_between_members_as_percent_of_their_mean_size": 29.2}, "r²SCAN-D4 against ωB97M-V": {"on_each_member's_sign": {"agree": 6, "disagree": 0}, "on_each_pair's_order": {"agree": 13, "disagree": 0, "too_close_to_tell": 2}, "mean_difference": 1.43, "mean_absolute_difference_as_percent_of_the_mean_size": 31.4, "mean_absolute_difference_in_changes_between_members_as_percent_of_their_mean_size": 27.0}, "LC-ωPBE-D3(BJ) against ωB97M-V": {"on_each_member's_sign": {"agree": 6, "disagree": 0}, "on_each_pair's_order": {"agree": 14, "disagree": 0, "too_close_to_tell": 1}, "mean_difference": 0.3, "mean_absolute_difference_as_percent_of_the_mean_size": 12.4, "mean_absolute_difference_in_changes_between_members_as_percent_of_their_mean_size": 19.7}, "CCSD(T) against ωB97M-V": {"on_each_member's_sign": {"agree": 3, "disagree": 0}, "on_each_pair's_order": {"agree": 1, "disagree": 0, "too_close_to_tell": 2}, "mean_difference": 0.5, "mean_absolute_difference_as_percent_of_the_mean_size": 13.6, "mean_absolute_difference_in_changes_between_members_as_percent_of_their_mean_size": 80.0}}}, {"quantity": "the product's shortest bond from the centre to that ligand, in Å", "methods_and_checks": ["B3LYP-D4 in C-PCM water, with no outer waters. Each species' form was chosen by ωB97M-V, allowing for outer waters, and so needn't be its lowest without them, or in another method."], "members": [{"member": "Al", "note": "In [Al(H₂NSO₃)(H₂O)₅]²⁺.", "B3LYP-D4": 1.878}, {"member": "Fe", "note": "In [Fe(H₂NSO₃)(H₂O)₅]²⁺.", "B3LYP-D4": 1.964}, {"member": "Ga", "note": "In [Ga(H₂NSO₃)(H₂O)₅]²⁺.", "B3LYP-D4": 1.977}, {"member": "Ru", "note": "In [Ru(H₂NSO₃)(H₂O)₅]²⁺.", "B3LYP-D4": 2.12}, {"member": "In", "note": "In [In(H₂NSO₃)(H₂O)₅]²⁺.", "B3LYP-D4": 2.279}, {"member": "Ce", "note": "In [Ce(H₂NSO₃)(H₂O)₈]²⁺.", "B3LYP-D4": 2.565}]}]}